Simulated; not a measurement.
{"formula": "Sr3FeMoO7", "space_group": "I4mm", "property": "refractive index and optical absorption", "method": {"name": "r²SCAN+U by independent particles, moved to HSE06's gap, without excitons, local fields, phonons or spin–orbit coupling", "program": "dft", "known_error": "We have no test on magnets, and in our tests on 54 other crystals with direct gaps over 1.2 eV, it missed the refractive index measured below the gap by 3% on average."}, "notes": ["Those differ slightly, which adds to the error of any difference between the runs, and can by itself fail a check.", "In a magnet one shift for all transitions is crude, and those within an ion's own shell, which colour many such crystals, are missing.", "The onsets share the error of HSE06's gap. In our tests on 44 magnetic insulators of 3d metals, HSE06 missed the measured gap, mostly an edge of absorption, by 0.7 eV on average, and was usually too wide.", "The remaining notes are on the crystal's structure and ground state.", "The gap in r²SCAN+U may be too narrow, but a U on Mo or W can also open a gap in a crystal that is really a metal.", "r²SCAN+U can choose the wrong magnetic order, or give one to a crystal that really has none."], "caution": "Some of these results are doubtful; see the notes after them.", "structure": {"cell": {"a": 3.968, "c": 20.563}, "sites": [["Sr", "2a", 0, 0, 0], ["Sr", "2a", 0, 0, 0.1684], ["Sr", "2a", 0, 0, 0.3666], ["Fe", "2a", 0, 0, 0.5765], ["Mo", "2a", 0, 0, 0.7786], ["O", "2a", 0, 0, 0.4817], ["O", "2a", 0, 0, 0.6897], ["O", "2a", 0, 0, 0.8737], ["O", "4b", 0, 0.5, 0.0875], ["O", "4b", 0, 0.5, 0.2818]], "relaxed_in": "r²SCAN+U (U = 2.5 eV on Fe and 2.7 eV on Mo)", "starting_structure": "a calculated one from the Materials Project"}, "values": {"refractive_index_at_long_wavelengths": 2.22, "electronic_permittivity": 4.95, "refractive_index_at_589_nm": 2.4, "refractive_index_at_589_nm_by_polarisation": {"across c": 2.37, "along c": 2.46}, "birefringence_at_long_wavelengths": 0.066, "birefringence_at_589_nm": 0.091, "abbe_number": null, "onset_of_direct_absorption_at_1_per_μm_eV": 2.27, "onset_above_band_gap_eV": 0.93, "onset_of_direct_absorption_at_10_per_μm_eV": 2.91, "direct_absorption_at_589_nm_per_μm": 0.19, "efficiency_of_an_ideal_solar_cell_0.5_μm_thick_by_direct_absorption_percent": 9.6}, "ground_state": {"method": "r²SCAN+U", "program": "dft", "energy_above_hull_meV_per_atom": 5, "magnetic_order": "antiferromagnetic"}, "notes_on_the_results": {"notes": ["Every transition is moved up by 0.30 eV, which makes the least direct gap 1.37 eV, as in HSE06. The band gap in HSE06 is 1.34 eV, and without phonons nothing is absorbed between the two.", "The transition across r²SCAN+U's least direct gap is forbidden or nearly so: its Kane energy 2|p|²/m is under 0.01 eV. The first transition at that point whose mean Kane energy is 1 eV or more lies 3.02 eV higher.", "Direct absorption that is under 1 per μm, but can still matter in a thick piece, begins at the least direct gap of 1.37 eV.", "Some polarisation reaches 1 per μm at 2.25 eV, and at 2.60 eV all of them do, a spread of 0.35 eV. By axis, it is first reached at 2.60 eV across c and 2.25 eV along c.", "Up to 8 eV, the mean ε₂, smoothed, has peaks of 2.7 at 3.0 eV, 6.4 at 4.5 eV and 3.8 at 5.6 eV.", "Light of 589 nm lies above the direct gap, so the index there is the real part of a complex one, which we haven't tested and which can change fast with the wavelength. The mean index rises by 0.2134 from 656 to 486 nm, for an Abbe number of 6.6, which doesn't count, since the crystal absorbs at or near those wavelengths.", "Sunlight (AM1.5G) offers 34.9 mA/cm² above the band gap of 1.34 eV, of which a film 500 nm thick on a mirror, with no reflection at its front, absorbs 10.2. With only the radiative loss of a perfect absorber with that gap, a film's efficiency would be 9.6%.", "HSE06 can hold up moments and open a false gap in a compound of a 4d or 5d metal that is really a metal, as many ruthenates and molybdates are."]}, "run_times": {"this_property": ["HSE06 single point with band energies (24 atoms, 20 k-points, bands at 5 k-points, spin-polarised): 2.0 min on 16 vCPUs (AMD EPYC).", "PBEsol+U single point, 2 runs (24 atoms, 15 k-points, spin-polarised): 15 to 22 s each on 4 vCPUs (AMD EPYC).", "PBEsol+U search for the lowest filling of the orbitals (24 atoms, 15 k-points, spin-polarised, light settings): 1.8 min on 4 vCPUs (AMD EPYC).", "HSE06 single point with band energies (24 atoms, 20 k-points, bands at 5 k-points, spin-polarised): 5.5 min on 16 vCPUs (AMD EPYC).", "r²SCAN+U single point with independent-particle optics, 2 runs (24 atoms, 128 k-points, spin-polarised): 1.9 min (1 k-point for the optics, 81 empty bands) and 39 min (121 empty bands) on 16 vCPUs (AMD EPYC).", "Together these used 13 vCPU-hours."]}}